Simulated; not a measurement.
{"formula": "AcCl3", "space_group": "P6_3/m", "property": "point defect", "of": {"defect": "interstitial Ac"}, "method": {"name": "r²SCAN+rVV10 supercell at one k-point, searched from several starting structures in PBEsol, corrected for its size, and set against HSE06's band edges", "program": "VASP 6.6.1, with our DFT code for the band edges and the permittivity, and pydefect 0.10.1 for the correction", "known_error": "This sort of defect wasn't checked systematically, but donors' levels deeper than 0.1 eV were 0.4 eV from measured ones on average, and anion vacancies' 0.6 eV; formation energies were 0.5 eV off for Schottky and Frenkel pairs, nearly all in halides, and a like calculation of neutral oxygen vacancies was 0.8 eV off."}, "notes": ["Charges from +3 to −1 were calculated, in a supercell of 48 atoms whose images lie 11.9 Å apart. There, at one mean-value k-point, away from Γ, VASP relaxed 14 defect structures with PBEsol, and then, with r²SCAN+rVV10, the best at each charge that the defect held. A relaxation stops, often at its first step in the second functional, once it is predicted to gain under 4 meV more in the first or 8 meV in the second, and that gain is counted. One that runs out of steps may have up to 50 meV left. The size correction (after Kumagai and Oba) uses a static permittivity of 7.0 to 9.3 by axis.", "The remaining notes are on the crystal's structure and ground state.", "The gap of a halide in r²SCAN+rVV10 is typically 25 to 35% too narrow, by our tests."], "caution": "The crystal's structure or ground state is in some doubt; see the notes after the results.", "structure": {"cell": {"a": 7.615, "c": 4.553}, "sites": [["Ac", "2c", "1/3", "2/3", 0.25], ["Cl", "6h", 0.3861, 0.0867, 0.25]], "relaxed_in": "r²SCAN+rVV10", "starting_structure": "a measured one from the Crystallography Open Database"}, "values": {"host_band_gap_eV": 6.37, "stable_charges": [3, 2, 1, 0, -1], "transition_levels": [{"charges": "+3/+2", "above_valence_band_eV": 5.07, "below_conduction_band_eV": 1.3}, {"charges": "+2/+1", "above_valence_band_eV": 5.22, "below_conduction_band_eV": 1.15}, {"charges": "+1/0", "above_valence_band_eV": 5.89, "below_conduction_band_eV": 0.48}, {"charges": "0/-1", "above_valence_band_eV": 6.24, "below_conduction_band_eV": 0.13}], "formation_energy_with_fermi_level_at_valence_band_top_eV": {"+3": -13.49, "+2": -8.42, "+1": -3.2, "0": 2.69, "-1": 8.92}, "formation_energy_with_fermi_level_in_mid_gap_eV": -3.93, "growth_for_these_energies": {"favours_the_defect": "most", "chemical_potentials_from_elements_at_0_K_eV": {"Ac": 0.0}, "in_equilibrium_with": ["elemental Ac"]}, "opposite_growth": {"chemical_potentials_from_elements_at_0_K_eV": {"Ac": -8.25}, "in_equilibrium_with": ["Cl₂ gas at 1000 K and 1 bar"], "adds_to_formation_energy_eV": 8.25}, "unpaired_electrons": {"+3": 0, "+2": 1, "+1": 2, "0": 1, "-1": 0}, "capture_of_a_carrier": {"charge_before": 2, "captures": "hole", "zero_phonon_line_eV": 5.07, "relaxation_energy_eV": 0.58, "mean_phonon_energy_meV": 22, "huang_rhys_factor": 25.8, "classical_barrier_to_nonradiative_capture_eV": 8.74, "emission_peak_if_radiative_eV": 4.49, "emission_width_at_300_K_eV": 0.42}}, "ground_state": {"method": "r²SCAN+rVV10", "program": "our DFT code", "energy_above_hull_meV_per_atom": 0, "magnetic_order": "none"}, "notes_on_the_results": {"notes": ["Aligned by the mean electrostatic potential, HSE06's valence-band top lies 0.57 eV below r²SCAN+rVV10's, and its conduction-band bottom 0.22 eV above r²SCAN+rVV10's, whose gap is 5.58 eV with the supercell's settings. These values leave out spin–orbit coupling, which narrows the ground state's gap by 0.05 eV. Unless it is said below, a deep level stays put while those edges move, so its depth changes by that edge's shift.", "At a charge of +3, it has 9 Cl at 2.90 to 3.20 Å. At a charge of +2, with one unpaired electron and 60% of the atoms' spin on one Ac, it has 9 Cl at 2.90 to 3.30 Å. At a charge of +1, with two unpaired electrons and 64% of the atoms' spin on one Ac, it has 6 Cl at 3.00 Å. At a charge of 0, with one unpaired electron and 57% of the atoms' spin on one Ac, it has 6 Cl at 3.02 Å. At a charge of −1, it has 6 Cl at 3.03 Å.", "At a charge of +2 the defect can capture a hole from the valence-band top, which frees 5.07 eV. The atoms then move, by 2.2 amu^½ Å in mass-weighted distance, and give 0.58 eV to phonons, so the emission peaks at 4.49 eV. Of that relaxation, 0.40 eV is the correction for the cell's size, mostly for the ions' polarisation beyond it. The motion and its forces are only those within the cell. By the forces that set off that motion, the phonons' mean energy is 22 meV, and so the Huang–Rhys factor is 26. That makes the band 0.27 eV wide at half its height in the cold, and 0.42 eV at 300 K. The two states' parabolas cross 8.7 eV up, which is the classical barrier to capture without light. Any error in HSE06's gap passes into these energies. Stiff modes rule the phonons' mean energy, so the Huang–Rhys factor is a lower bound. The hole is taken from its band's edge, though by this method it first traps itself in this crystal, by 0.78 eV, which would lower the zero-phonon line by as much. In our tests in GaN, this method's emission peaks were 0.15 to 0.9 eV too low.", "Cl₂ is taken as no richer than at 1000 K and 1 bar, and all else is at 0 K. With the Fermi level less than 4.50 eV above the valence-band top its energy is below zero, so it would form until it had pushed the Fermi level back.", "The size correction reaches 2.5 eV, so the energy at a charge of +3 is less sure. The level (0/−1) lies inside r²SCAN's own conduction band, and would leave the gap if it moved with that edge to HSE06's. The charge +2 is stable by only 0.07 eV, which is within this method's error, so it may not be stable at all. Each charge's spin was chosen at a k-point that splits degenerate levels, and in PBEsol unless another came close there, so a higher one may be the true one. Only the nearest neighbours are listed, so longer bonds may be left out. HSE06 often makes so wide a gap too narrow, by a few tenths of an eV or, in the widest, by over 2 eV, so levels may lie further from one edge or both than is given, and one just inside the true gap may be missed. The edges' error also passes into the formation energies of charged states, and of those with a shallow or localised carrier.", "The remaining notes are on the crystal's structure and ground state.", "Learned potentials relaxed some other structures of this formula and put them higher, and DFT didn't calculate them, so one may still be lower."]}, "run_times": {"this_property": ["Our DFT code, r²SCAN single point, 2 runs (8 atoms): 4 s (45 k-points) and 9 s (200 k-points) on 4 vCPUs (AMD EPYC).", "Our DFT code, r²SCAN single point with band energies, 3 runs (8 atoms): from 4 s (45 k-points, bands at 11 k-points) to 10 s (112 k-points, bands at 4 k-points) on 4 vCPUs (AMD EPYC), summing to 23 s.", "Our DFT code, HSE06 single point with band energies (8 atoms, 36 k-points, bands at 1 k-point): 40 s on 16 vCPUs (AMD EPYC).", "Our DFT code, r²SCAN DFPT Γ-point phonons, permittivity and Born charges with their ground state (8 atoms, 45 k-points, 96-point k-mesh for the field's response in a reduced basis, 640-point k-mesh for the sum of the electric susceptibility): 2.0 min on 16 vCPUs (AMD EPYC).", "pydefect, finite-size charge corrections, 19 runs: 2 to 3 s each on 4 vCPUs (Intel Xeon), summing to 39 s.", "Its runs, timed or not, include those on the perfect crystal, and any on an element, but not those behind its hull of competing phases."]}}